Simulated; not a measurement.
{"formula": "Zr2Cr3Ru", "space_group": "Cmcm", "property": "electric field gradients and quadrupole couplings", "method": {"name": "r²SCAN", "program": "dft", "known_error": "In our tests on 74 crystals, none a known magnet or with a U, 83 quadrupole couplings lay typically 10% from the measured ones, but small ones can be far off, and in four salts with nearly degenerate d orbitals Fe's Mössbauer splittings were mostly 1.6 to 3 times too large."}, "notes": ["The gradients are for atoms at rest. Vzz is the tensor's principal value of largest size. A coupling is the size of eQVzz/h, for the isotope's tabulated quadrupole moment Q (Stone, IAEA, INDC(NDS)-0833, 2021). A site's number counts its element's sites in the structure's order.", "The gradients are those of the magnetic state, whose order, uneven filling of the orbitals or slight distortion can give a site a gradient or an asymmetry that the structure's symmetry forbids. Where it makes a site's atoms differ, the largest is given. An NQR line leaves out the hyperfine field of that order, which would split it.", "The remaining notes are on the crystal's structure and ground state.", "r²SCAN puts the magnetic metals Cr, Fe and Co too low in energy beside many of their compounds, so one that has been made can seem unstable, most of all where that element is among its competing phases.", "r²SCAN can give a metal moments that are too large, or that the real one lacks, and can choose the wrong order."], "caution": "Some of these results are doubtful; see the notes after them.", "values": {"sites": {"Zr": {"Vzz_1e21_V_per_m2": 2.7, "asymmetry": 0.61, "isotope": "91Zr", "quadrupole_coupling_size_MHz": 11.5, "highest_NQR_line_MHz": 3.24}, "Cr1": {"Vzz_1e21_V_per_m2": -2.7, "asymmetry": 0.38, "Vzz_axis": "along c", "isotope": "53Cr", "quadrupole_coupling_size_MHz": 9.79, "highest_NQR_line_MHz": 5.01}, "Cr2": {"Vzz_1e21_V_per_m2": 1.54, "asymmetry": 0.39, "Vzz_axis": "at 40° to its shortest bond (to Cr)", "isotope": "53Cr", "quadrupole_coupling_size_MHz": 5.57, "highest_NQR_line_MHz": 2.86}, "Ru": {"Vzz_1e21_V_per_m2": 6.12, "asymmetry": 0.57, "isotope": "101Ru", "quadrupole_coupling_size_MHz": 68.1, "highest_NQR_line_MHz": 19.3}}}, "structure": {"cell": {"a": 5.356, "b": 8.4, "c": 8.698}, "sites": [["Zr", "8f", 0, 0.3314, 0.0639], ["Cr", "4c", 0, 0.8274, 0.25], ["Cr", "8g", 0.2473, 0.5847, 0.25], ["Ru", "4a", 0, 0, 0]], "relaxed_in": "r²SCAN", "starting_structure": "a guess, made by putting other elements into another crystal's structure, and relaxing or resizing it with learned potentials"}, "ground_state": {"method": "r²SCAN", "program": "dft", "energy_above_hull_meV_per_atom": 145, "magnetic_order": "ferrimagnetic"}, "notes_on_the_results": {"notes": ["By Löwdin's projections, Cr1's d orbitals hold 5.08 electrons, and dxy + dx²−y² − (dxz + dyz)/2 − dz² is +0.10, with z along the axis of Vzz; Cr2's d orbitals hold 5.07 electrons, and dxy + dx²−y² − (dxz + dyz)/2 − dz² is −0.10, with z along the axis of Vzz. These counts move charge from anions to cations, so they compare only between sites with like neighbours, and to about 0.03 electron. A positive imbalance makes Vzz more positive, but uneven p orbitals, which aren't counted, often outweigh it.", "At Zr and Ru, a coarser mesh of k-points may change the gradient by up to a quarter, or by 0.04 × 10²¹ V/m² where it is small.", "The remaining notes are on the crystal's structure and ground state.", "The crystal's relaxation began in space group P6_3/mmc with 12 atoms in the primitive cell, and didn't keep that symmetry.", "A non-collinear magnetic order, of which none was calculated, is likely to be lower."]}, "run_times": {"this_property": ["r²SCAN single point with electric field gradients, 2 runs (12 atoms, spin-polarised): 35 s (500 k-points) and 65 s (960 k-points) on 16 vCPUs (AMD EPYC).", "r²SCAN single point (12 atoms, 500 k-points, spin-polarised): 37 s on 16 vCPUs (AMD EPYC).", "Together these used 37 vCPU-minutes."]}}